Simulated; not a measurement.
{"formula": "Y2NiPtAl4", "space_group": "Amm2", "property": "Bader charges", "method": {"name": "r²SCAN, with Bader's analysis of the density", "program": "our DFT code", "known_error": "In our tests on over 100 crystals, our DFT code's and VASP's mean charges of an element differed by 0.01 e in the median, and by about 0.3 e at most, in perchlorates, where our DFT code's match a calculation with all the electrons."}, "notes": ["Sites are numbered by element in the order of the structure's list, and are given only where an element's atoms differ by 0.05 e or more.", "A Bader charge is not an oxidation state: in a salt it's usually smaller, and in an alloy it also counts how the atoms share the space.", "Our own script averages the atoms' charges, and gives any maximum of the density on a bond between two like atoms of a non-metal or metalloid to those atoms.", "Electrons between the atoms, as in an electride, count as an atom's unless the density has a maximum there.", "The values leave out spin–orbit coupling."], "structure": {"cell": {"a": 6.916, "b": 4.13, "c": 10.34}, "sites": [["Y", "2a", 0, 0, 0], ["Y", "2b", 0.5, 0, 0.1262], ["Ni", "2a", 0, 0, 0.2744], ["Pt", "2b", 0.5, 0, 0.8471], ["Al", "4c", 0.1883, 0, 0.7167], ["Al", "4c", 0.2961, 0, 0.4036]], "relaxed_in": "r²SCAN", "starting_structure": "a calculated one from the Open Quantum Materials Database"}, "values": {"mean_charges_e": {"Y": 1.63, "Ni": -3.02, "Pt": -4.08, "Al": 0.96}, "charges_of_unlike_sites_e": {"Y1": 1.59, "Y2": 1.67, "Al1": 0.86, "Al2": 1.07}, "mean_basin_volumes_Å3": {"Y": 16.0, "Ni": 26.9, "Pt": 36.0, "Al": 13.2}}, "ground_state": {"method": "r²SCAN", "program": "our DFT code", "energy_above_hull_meV_per_atom": 10, "magnetic_order": "none"}, "run_times": {"this_property": ["Our DFT code, r²SCAN single point with Bader charges (8 atoms, 576 k-points): 33 s on 4 vCPUs (AMD EPYC)."]}}